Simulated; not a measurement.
{"formula": "Cs2HfTe3", "space_group": "Cmcm", "property": "electric field gradients and quadrupole couplings", "method": {"name": "r²SCAN+rVV10", "program": "dft", "known_error": "In our tests on 74 crystals, 83 quadrupole couplings of various elements lay typically 10% from the measured ones, and within 25% four times in five, though small ones can be far off."}, "notes": ["The gradients are for atoms at rest. Vzz is the tensor's principal value of largest size. A coupling is the size of eQVzz/h, for the isotope's tabulated quadrupole moment Q (Stone, IAEA, INDC(NDS)-0833, 2021). A site's number counts its element's sites in the structure's order.", "Spin–orbit coupling is left out, which can move the gradients at and beside Hf and Te. In our tests it moved some heavy elements' by next to nothing, and Bi's in Bi₂Se₃ by over half.", "The remaining notes are on the crystal's structure and ground state.", "The gap in r²SCAN+rVV10 is typically 20 to 30% too narrow, by our tests."], "caution": "Some of these results are doubtful; see the notes after them.", "structure": {"cell": {"a": 13.547, "b": 10.18, "c": 7.619}, "sites": [["Cs", "8g", 0.1505, 0.1697, 0.25], ["Hf", "4c", 0, 0.5806, 0.25], ["Te", "4c", 0, 0.8441, 0.25], ["Te", "8e", 0.3563, 0, 0]], "relaxed_in": "r²SCAN+rVV10", "starting_structure": "a calculated one, made by putting other elements into a structure from the Materials Project or the Crystallography Open Database and relaxing it with the learned potential PET-OMat"}, "values": {"sites": {"Cs": {"Vzz_1e21_V_per_m2": 6.05, "asymmetry": 0.65, "Vzz_axis": "along a", "isotope": "133Cs", "quadrupole_coupling_size_MHz": 0.502, "highest_NQR_line_MHz": 0.103}, "Hf": {"Vzz_1e21_V_per_m2": -8.35, "asymmetry": 0.82, "isotope": "177Hf", "quadrupole_coupling_size_MHz": 680, "highest_NQR_line_MHz": 135}, "Te1": {"Vzz_1e21_V_per_m2": -2.84, "asymmetry": 0.92}, "Te2": {"Vzz_1e21_V_per_m2": -4.99, "asymmetry": 0.91}}}, "ground_state": {"method": "r²SCAN+rVV10", "program": "dft", "energy_above_hull_meV_per_atom": 0, "magnetic_order": "none"}, "notes_on_the_results": {"notes": ["Where the asymmetry is near 1, Vzz's sign and axis say little."]}, "run_times": {"this_property": ["r²SCAN+rVV10 single point with electric field gradients (12 atoms, 105 k-points): 18 s on 16 vCPUs (Intel Xeon)."]}}